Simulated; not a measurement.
{"formula": "Sr2AuN", "space_group": "Cmcm", "property": "dilute substitutional solute", "of": {"solute": "Hf"}, "method": {"name": "r²SCAN supercell, relaxed in a fixed cell and corrected for its strain", "program": "dft", "known_error": "In pure non-magnetic metals, plain r²SCAN missed 22 measured heats of solution by 0.13 eV on average and up to 0.5, 32 changes of volume by 0.6 Å³ and up to 3.8, with transition metals' the worst, and 18 bindings with a vacancy by 0.07 eV and up to 0.2, and all three heats at saturation were 0.3 to 0.7 eV too high; no compound was checked."}, "notes": ["One atom of Hf took the place of one of Sr or Au or N in a supercell of 72 atoms that repeats every 11.1 Å, and the atoms were relaxed in the fixed cell. Each of four unlike sites was calculated.", "An element's sites are numbered in the order in which the structure lists them.", "The values leave out spin–orbit coupling."], "caution": "Some of these results are doubtful; see the notes after them.", "values": {"replaces": "Sr", "site": ["Sr", "4c", 0, 0.2854, 0.25], "heat_of_solution_from_its_element_eV": -4.9, "chemical_potential_of_the_replaced_atom_for_that_heat_from_its_element_eV": -0.72, "heat_of_solution_at_saturation_eV": 0.07, "change_of_volume_Å3_per_solute_atom": -12.0}, "structure": {"cell": {"a": 3.751, "b": 19.083, "c": 5.252}, "sites": [["Sr", "4c", 0, 0.1003, 0.25], ["Sr", "4c", 0, 0.2854, 0.25], ["Au", "4c", 0, 0.4602, 0.25], ["N", "4c", 0, 0.6921, 0.25]], "relaxed_in": "r²SCAN", "starting_structure": "a measured one from the Crystallography Open Database"}, "ground_state": {"method": "r²SCAN", "program": "dft", "energy_above_hull_meV_per_atom": 3, "magnetic_order": "none"}, "notes_on_the_results": {"notes": ["Its heat of solution on Sr2 is −4.90 eV, counted from hcp Hf (space group P6_3/mmc), so dissolving it gives off heat. By these energies the host can't form from its gas at 1000 K and 1 bar, so that is in the growth that needs the least of it, with a chemical potential, counted from the element at 0 K, of −0.72 eV for Sr, in equilibrium with solid SrAu from the Materials Project, solid SrN from the Materials Project and solid Sr₈AuN₄ from Alexandria. The heat would be −2.33 eV on Sr1, 2.56 eV on Au and 5.06 eV on N. At saturation the heat on Sr2 is 0.07 eV, with chemical potentials, counted from the elements at 0 K, of −4.97 eV for Hf and −0.72 eV for Sr, in equilibrium with solid SrAu from the Materials Project, solid SrN from the Materials Project, solid Sr₄HfN₄ from our own calculations and solid Sr₈AuN₄ from Alexandria. That heat depends on how stable solid Sr₄HfN₄ and solid Sr₈AuN₄ really are, for which only a predicted structure was used. The higher the heat at saturation, the less dissolves.", "With the Hf on Sr2, relaxing moves the nearest atoms: 4 N by 0.26 to 0.62 Å inwards. The Hf ends 0.39 Å off the site, and as nearest neighbours has 4 N at 2.06 to 2.14 Å. By the cell's stress and the host's bulk modulus, each atom of Hf would shrink the crystal by 12.0 Å³, or 51% of a mean atom's volume. This state has no moments, and no run started with one on the solute.", "On Sr1 the Hf would change the volume by −15.9 Å³, has next to no moment, and has 2 N at 1.99 Å. On Au it would change the volume by +16.9 Å³, has a moment of 0.55 μB, and has 4 Au at 2.73 to 2.81 Å and 7 Sr at 3.35 to 3.71 Å.", "With the Hf on N, a check fails. Of the 50 atoms over 5.3 Å away, it moves 2 by more than the 0.5 Å that is allowed. The largest such move is Au's 0.62 Å, so the supercell may be too small for it, or the crystal unstable. That bears only on a much dearer site's figure.", "No site between the atoms was calculated. Each cell was relaxed again after the Hf had been pushed 0.3 Å off its place, so that no symmetry could hold it. That gained no more than 0.02 eV. A lower form may still have been missed. Zero-point motion and the entropy of vibrations are left out.", "Only the neutral solute was calculated. The host's bands only touch or overlap slightly, so the real crystal may have a gap, and a charged solute may then cost less.", "The remaining notes are on the crystal's structure and ground state.", "The ground state's bands, in r²SCAN, touch or overlap only slightly, and that functional can close a real gap."]}, "run_times": {"this_property": ["Choice of a supercell: 3 s on 16 vCPUs (AMD EPYC).", "r²SCAN single point, 3 runs (8 atoms, 216 k-points): 33 to 46 s each on 4 vCPUs (AMD EPYC), summing to 2.0 min.", "r²SCAN single point, 8 runs (72 atoms): from 60 s (8 k-points, spin-polarised) to 3.0 min (24 k-points, spin-polarised) on 16 vCPUs (AMD EPYC), summing to 12 min.", "r²SCAN relaxation in a fixed cell, 14 runs (72 atoms, 8 k-points): from 38 s (4 steps) to 4.3 min (spin-polarised, 8 steps) on 16 vCPUs (AMD EPYC), summing to 22 min.", "Together these used 9.3 vCPU-hours.", "Its runs, timed or not, include those on the perfect crystal, but not any shared ones behind its elements' energies and its competing phases."]}}